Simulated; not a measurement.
{"formula": "K2ThSeS2", "space_group": "C2/m", "property": "point defect", "of": {"defect": "Y on Th's site"}, "method": {"name": "r²SCAN+rVV10 supercell at one k-point, searched from several starting structures in PBEsol, corrected for its size, and set against HSE06's band edges", "program": "VASP 6.6.1, with our DFT code for the band edges and the permittivity, and pydefect 0.10.1 for the correction", "known_error": "Twenty-four acceptors' levels were 0.26 eV from measured ones on average, and mostly too deep, and localised holes were up to 0.8 eV too deep; formation energies were 0.5 eV off for Schottky and Frenkel pairs, nearly all in halides, and a like calculation of neutral oxygen vacancies was 0.8 eV off."}, "notes": ["Charges from +3 to −1 were calculated, in a supercell of 48 atoms whose images lie 11.7 Å apart. There, at one mean-value k-point, away from Γ, VASP relaxed 14 defect structures with PBEsol, and then, with r²SCAN+rVV10, the best at each charge that the defect held. A relaxation stops, often at its first step in the second functional, once it is predicted to gain under 4 meV more in the first or 8 meV in the second, and that gain is counted. One that runs out of steps may have up to 50 meV left. The size correction (after Kumagai and Oba) uses a static permittivity of 7.9 to 12.6 by axis.", "The remaining notes are on the crystal's structure and ground state.", "The gap in r²SCAN+rVV10 is typically 20 to 30% too narrow, by our tests."], "caution": "Some of these results are doubtful; see the notes after them.", "structure": {"cell": {"a": 7.461, "b": 12.997, "c": 7.827, "beta": 109.2}, "sites": [["K", "2a", 0, 0, 0], ["K", "2d", 0, 0.5, 0.5], ["K", "4g", 0, 0.3378, 0], ["Th", "4h", 0, 0.1721, 0.5], ["Se", "4i", 0.2124, 0, 0.7196], ["S", "8j", 0.2424, 0.1845, 0.291]], "relaxed_in": "r²SCAN+rVV10", "starting_structure": "a calculated one, made by putting other elements into a structure from the Materials Project or the Crystallography Open Database and relaxing it with the learned potential PET-OMat"}, "values": {"host_band_gap_eV": 3.66, "stable_charges": [1, 0, -1], "transition_levels": [{"charges": "+1/0", "above_valence_band_eV": null, "below_conduction_band_eV": null}, {"charges": "0/-1", "above_valence_band_eV": 1.06, "below_conduction_band_eV": 2.6, "kind": "hole localised at the defect"}], "formation_energy_with_fermi_level_at_valence_band_top_eV": {"+1": 0.43, "0": 0.93, "-1": 1.99}, "formation_energy_with_fermi_level_in_mid_gap_eV": 0.16, "growth_for_these_energies": {"favours_the_defect": "most", "chemical_potentials_from_elements_at_0_K_eV": {"Y": -5.55, "Th": -6.15}, "in_equilibrium_with": ["the phases into which the crystal would decompose, in its place", "solid K₂ThS₃ from Alexandria", "solid K₂ThSe₃ from Alexandria", "solid K₂Se₂ from the Materials Project", "solid KYS₂ from the Materials Project"]}, "unpaired_electrons": {"+1": 0, "0": 1, "-1": 0}, "capture_of_a_carrier": {"charge_before": 0, "captures": "electron", "zero_phonon_line_eV": 2.6, "relaxation_energy_eV": 0.98, "mean_phonon_energy_meV": 18, "huang_rhys_factor": 54.8, "classical_barrier_to_nonradiative_capture_eV": 0.67, "emission_peak_if_radiative_eV": 1.62, "emission_width_at_300_K_eV": 0.54}}, "ground_state": {"method": "r²SCAN+rVV10", "program": "our DFT code", "energy_above_hull_meV_per_atom": 6, "magnetic_order": "none"}, "notes_on_the_results": {"notes": ["Aligned by the mean electrostatic potential, HSE06's valence-band top lies 0.32 eV below r²SCAN+rVV10's, and its conduction-band bottom 0.20 eV above r²SCAN+rVV10's, whose gap is 3.15 eV with the supercell's settings. These values leave out spin–orbit coupling, which narrows the ground state's gap by 0.06 eV. Unless it is said below, a deep level stays put while those edges move, so its depth changes by that edge's shift.", "The level (+1/0) isn't settled, since if the localised hole comes out too deep, it comes out too near the valence band. The crossing (+1/−1) doesn't depend on that, and lies 0.78 eV above the valence-band top. At the level (0/−1) the hole is localised on a pair of Se that were 3.81 Å apart. Its energy is taken from the orbital that it empties, in the distorted cell with that orbital filled, since r²SCAN would spread it out, and moves with the valence-band top from r²SCAN to HSE06.", "At a charge of −1, it has 4 S at 2.77 to 2.81 Å and 2 Se at 2.93 Å, where Th had 4 S at 2.79 to 2.81 Å and 2 Se at 2.95 Å. At a charge of +1, it has 4 S at 2.63 to 2.80 Å and 2 Se at 2.75 to 2.88 Å, where Th had 4 S at 2.79 to 2.81 Å and 2 Se at 2.95 Å, and lies 0.5 Å off the site, and 2 S atoms have moved 0.8 Å towards the defect's site, and two S have formed a bond of 2.14 Å. At a charge of 0 the defect has the localised hole. It is shared by two Se, which close from 3.81 to 3.20 Å and hold 38% of its orbital each.", "These energies put the crystal 6 meV per atom above its competing phases of other formulas, which is within the functional's error, so it is taken as level with them, which narrows the chemical potentials' range or fixes them.", "At a charge of 0 the defect can capture an electron from the conduction-band bottom, which frees 2.60 eV. The atoms then move, by 6.4 amu^½ Å in mass-weighted distance, and give 0.98 eV to phonons, so the emission peaks at 1.62 eV. Of that relaxation, 0.21 eV is the correction for the cell's size, mostly for the ions' polarisation beyond it. The motion and its forces are only those within the cell. By the forces that set off that motion, the phonons' mean energy is 18 meV, and so the Huang–Rhys factor is 55. That makes the band 0.31 eV wide at half its height in the cold, and 0.54 eV at 300 K. The two states' parabolas cross 0.67 eV up, which is the classical barrier to capture without light. Any error in HSE06's gap passes into these energies. Stiff modes rule the phonons' mean energy, so the Huang–Rhys factor is a lower bound. In our tests in GaN, this method's emission peaks were 0.15 to 0.9 eV too low.", "Much of the conduction-band bottom lies on Th, whose 5f levels r²SCAN+rVV10 misplaces, so the defect's levels are less sure than usual.", "By this method a hole also traps itself in the perfect crystal, by 0.43 eV, so no more than the rest of its depth binds it to the defect.", "These numbers aren't settled, and are only for information. Counted from the valence-band top, the runs put the level (+1/0) at 0.49 eV.", "With the Fermi level less than 1.67 eV below the conduction-band bottom its energy is below zero, so it would form until it had pushed the Fermi level back.", "The charge 0 is stable by only 0.28 eV, which is within this method's error, so it may not be stable at all. This Y has no valence electron left to give once the defect's charge is −1, so at +1 the further holes are on the host's atoms. Only the nearest neighbours are listed, so longer bonds may be left out. Where Y has a partly filled d shell, its levels are less sure, since r²SCAN misplaces such a shell. HSE06 often makes so wide a gap too narrow, by a few tenths of an eV or, in the widest, by over 2 eV, so levels may lie further from one edge or both than is given, and one just inside the true gap may be missed. The edges' error also passes into the formation energies of charged states, and of those with a shallow or localised carrier."]}, "run_times": {"this_property": ["Our DFT code, r²SCAN single point, 2 runs (12 atoms): 9 s (3×3×3 k-mesh) and 28 s (108 k-points) on 4 vCPUs (Intel Xeon).", "Our DFT code, r²SCAN single point with band energies (12 atoms, 3×3×3 k-mesh, bands at 69 k-points): 14 s on 16 vCPUs (Intel Xeon).", "Our DFT code, r²SCAN single point with band energies, 2 runs (12 atoms): 16 s (3×3×3 k-mesh, bands at 10 k-points) and 23 s (4×4×4 k-mesh, bands at 4 k-points) on 4 vCPUs (Intel Xeon).", "Our DFT code, HSE06 single point with band energies (12 atoms, 20 k-points, bands at 1 k-point): 59 s on 16 vCPUs (Intel Xeon).", "Our DFT code, r²SCAN DFPT Γ-point phonons, permittivity and Born charges with their ground state (12 atoms, 3×3×3 k-mesh, further k-points of its own for the field's response): 19 s on 16 vCPUs (AMD EPYC).", "pydefect, finite-size charge corrections, 20 runs: 2 to 3 s each on 4 vCPUs, summing to 54 s.", "Its runs, timed or not, include those on the perfect crystal, and any on an element, but not those behind its hull of competing phases."]}}